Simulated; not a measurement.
{"formula": "MgZrCu2", "space_group": "P6_3/mmc", "property": "optical response and colour of a metal", "method": {"name": "r²SCAN", "program": "dft", "known_error": "In our tests on 21 metals, its reflectance near 633 nm missed the measured one by 4 percentage points in the median, but by 19 to 28 in copper, TiN and AuAl₂, and in an earlier test by 38 in VN."}, "notes": ["The spectrum is that of independent particles, without local fields or spin–orbit coupling. The free electrons' damping isn't calculated, but taken as 0.1 eV. The transitions between bands are smeared by 0.1 eV, and their lifetimes, which would smooth peaks and dips, are left out.", "A reflectance is a flat surface's at normal incidence, and the colour is that of its mirror reflection in daylight. They and ε are means over polarisations. The film is free-standing and has that mean ε, and the sunlight is AM1.5G. The sphere is far smaller than the wavelength, and a value for a range is a mean over photon energy.", "r²SCAN puts the filled d bands of Cu too high, so any transitions from them begin too low, in a true metal by some tenths of an eV.", "The lowest plasmon is taken as the first energy at which ε₁ rises through zero with an ε₂ under 2, or under 5 if that zero is sharp. The strongest peak of energy loss can lie far higher. Over 8 eV ε₁ often grazes zero, so the plasmon can be many eV wide, and another zero could have counted. Its energy hasn't been tested against measurement."], "values": {"unscreened_plasma_energy_of_free_electrons_eV": 3.74, "least_unscreened_plasma_energy_over_polarisations_eV": 3.52, "polarisation_of_plasmon_and_onset": "along c", "lowest_plasmon_eV": 13.44, "interband_onset_eV": null, "reflectance_percent": {"450 nm": 48, "550 nm": 48, "633 nm": 47, "650 nm": 47}, "permittivity_at_633_nm": {"ε1": 2.2, "ε2": 15}, "interband_ε2": {"0.5 eV": 48, "0.75 eV": 36, "1 eV": 33, "1.25 eV": 25, "1.5 eV": 16, "2 eV": 15, "3 eV": 11, "5 eV": 11}, "colour_CIELAB": {"L*": 75, "a*": -1, "b*": 1, "C*": 1}, "sunlight_absorbed_by_an_opaque_piece_percent": 46, "daylight_through_a_10_nm_film_percent": 29, "width_of_hyperbolic_range_eV": 0.0, "absorption_of_a_small_sphere_in_water_um2_per_um3": {"400 to 700 nm": 18, "700 to 1350 nm": 7.2}, "mean_interband_ε2_from_800_to_2500_nm": 30}, "structure": {"cell": {"a": 4.4, "c": 7.808}, "sites": [["Mg", "2a", 0, 0, 0], ["Zr", "2c", "1/3", "2/3", 0.25], ["Cu", "4f", "1/3", "2/3", 0.5908]], "relaxed_in": "r²SCAN", "starting_structure": "a calculated one from the Open Quantum Materials Database"}, "ground_state": {"method": "r²SCAN", "program": "dft", "energy_above_hull_meV_per_atom": 35, "magnetic_order": "none"}, "notes_on_the_results": {"notes": ["The free electrons' plasma energy is 3.74 eV (3.5 across c and 4.2 along c). The plasmon is given for light polarised along c, where the crystal conducts best. That polarisation's ε₁ first rises through zero at 1.73 eV, but with an ε₂ of 14 that is too damped to count as a plasmon. The lowest zero that is sharp, or has little loss, is the plasmon at 13.44 eV.", "Up to 8 eV, the mean ε₂ of the transitions between bands has a local peak of 12 at 5.2 eV. For light polarised along c, the ε₂ of the transitions between bands is already over 1 at 0.3 eV, the lowest energy that is looked at, so no onset is given. A clear window, in which it stays under 1 just above the plasmon, is looked for only where the plasmon lies under 5 eV.", "At 633 nm, depending on the polarisation, it reflects 46% across c and 49% along c, a contrast of 2 points by the unrounded values.", "The absorption of a small sphere of it in water has no strong, clear peak between 0.5 and 5 eV, but rises to 41 μm² per μm³ by 5 eV. The sphere's plasmon needs ε₁ near −3.5 and a small ε₂.", "From 3.13 eV to 4.04 eV, ε₁ is negative for one polarisation and positive for another, and that is the widest of several such stretches. But to count as hyperbolic it has to be larger in size than ε₂ in both, and no such range is 0.05 eV wide. Within that stretch it comes nearest at 3.50 eV, where ε is 0.93 + 7.9i across c and −1.1 + 9.8i along c.", "The remaining notes are on the crystal's structure and ground state.", "The crystal lies 35 meV per atom above another structure of this formula, one built by analogy with a form of ZrCu₂Zn, in space group Fm-3m."]}, "run_times": {"this_property": ["r²SCAN single point with independent-particle optics (8 atoms, 600 k-points, 111 bands, k·p interpolation between the k-points): 54 s on 4 vCPUs (AMD EPYC)."]}}